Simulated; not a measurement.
{"material": "amorphous Si₀.₉Al₀.₁O₁.₄₂N₀.₃₅ on GaN", "family": "amorphous insulators on GaN and silicon carbide", "design": {"channel": "GaN", "host": "Si", "guest": "Al", "share": 0.1, "nitrogen": 0.2}, "what": "one periodic stack of amorphous Si₀.₉Al₀.₁O₁.₄₂N₀.₃₅ and GaN(0001), with two interfaces", "formula": "Al5Ga120H18N139O76Si44", "method": "Quenched from the melt with the learned potential PET-MAD, and partly relaxed in r²SCAN with the channel's inner planes held. The barriers use this stack's line-up, HSE06 edges for the channel, and dielectric-dependent PBE0 edges for the vibrating glass. The channel is two mirrored halves, whose backs are capped with hydrogen and face each other across a gap.", "check_against_measurements": {"summary": "Barriers for holes were compared with 18 photoemission values from three groups, mostly of simple oxides on GaN. A change of insulator within one group's values was 0.63 eV off, against 1.03 eV for predicting no change, but among the metal oxides alone it was hardly better than predicting no change. Barriers for electrons failed the same check (1.6 eV off, no better than no change), and oxynitrides, the interface's own dipole and the other properties are unchecked.", "properties": {"barrier for holes": {"bar": "missed, with an error in a change of 0.63 eV, where 0.5 was allowed and predicting no change gives 1.03", "least_change_taken_as_resolved": "0.65 eV"}}, "failed": {"barrier for electrons": "an error in a change of 1.63 eV, against a bar of 0.50 and 1.60 for predicting no change"}}, "known_limit": "Against 12 measured cases on GaN and SiC, ten of this method's conduction edges were within about 0.8 eV, as often high as low. MgO's was about 3 eV too low, and that of an oxide of Al and Ti 1.5 eV too high. So a change in the barrier for electrons between insulators was no better than predicting none.", "caveats": ["By our own rule, a cell is partly crystallised if its cations' strongest Bragg peak is over half a perfect crystal's. Glassy ones have 0.15 to 0.4 of it, and some lie between.", "The hybrid's gaps of these glasses can miss those of real films by about 2 eV either way. Silica's is 9.9 eV against a measured 8.9 (Afanas'ev and Stesmans, 2000), and MgO's barriers on GaN are 2.3 eV for holes and 0.1 for electrons, against a measured 1.2 and 2.8 (Supardan and colleagues, 2019)."], "against_photoemission": "This very pair wasn't compared. In the check's SiO₂ on GaN, the barrier for holes is within 0.1 eV of the median of 2 series of measurements (whose values span 1.2 eV). Nitrogen moves the valence edge, and this design may miss by another amount.", "quench_ps": 13.8, "partly_crystallised": false, "strongest_bragg_peak_of_the_cations": 0.21, "barriers_ev": {"electrons": null, "holes": null}, "r2scan_gap_at_one_k_point_ev": 0.157, "largest_force_left_ev_angstrom": 0.094, "structure_from_learned_potential": {"lattice_angstrom": [[9.567, 5.524, 0.0], [-9.567, 5.524, 0.0], [0.0, 0.0, 48.728]], "sites_fractional": [["Ga", 0.0055, 0.5057, 0.5757], ["Ga", 0.1843, 0.8301, 0.5772], ["Ga", 0.0104, 0.0022, 0.5774], ["Ga", 0.1616, 0.331, 0.5747], ["Ga", 0.3401, 0.6642, 0.5764], ["Ga", 0.3461, 0.165, 0.5795], ["Ga", 0.5042, 0.4991, 0.5695], ["Ga", 0.6706, 0.824, 0.5831], ["Ga", 0.5041, 0.9933, 0.5771], ["Ga", 0.6756, 0.3369, 0.5736], ["Ga", 0.8455, 0.666, 0.5722], ["Ga", 0.8207, 0.1597, 0.5731], ["N", 0.1757, 0.6629, 0.5616], ["N", 0.3415, 0.0027, 0.5623], ["N", 0.1769, 0.1696, 0.5642], ["N", 0.3356, 0.4962, 0.5626], ["N", 0.5108, 0.8291, 0.5641], ["N", 0.5046, 0.3334, 0.5624], ["N", 0.675, 0.6662, 0.5631], ["N", 0.8356, 0.9958, 0.5661], ["N", 0.6642, 0.167, 0.5599], ["N", 0.8383, 0.5005, 0.5607], ["N", 0.0119, 0.8346, 0.5642], ["N", 0.9907, 0.3303, 0.5621], ["Ga", 0.168, 0.6668, 0.5224], ["Ga", 0.335, 0.0009, 0.5231], ["Ga", 0.1693, 0.1671, 0.5235], ["Ga", 0.3322, 0.5003, 0.5219], ["Ga", 0.5019, 0.8335, 0.5239], ["Ga", 0.4995, 0.3309, 0.522], ["Ga", 0.6685, 0.6689, 0.522], ["Ga", 0.8331, 0.9983, 0.5238], ["Ga", 0.6657, 0.1659, 0.5212], ["Ga", 0.8339, 0.4992, 0.5213], ["Ga", 0.0035, 0.8348, 0.5229], ["Ga", 0.9981, 0.3334, 0.5222], ["N", 0.0, 0.5, 0.5094], ["N", 0.1667, 0.8333, 0.5094], ["N", 0.0, 0.0, 0.5094], ["N", 0.1667, 0.3333, 0.5094], ["N", 0.3333, 0.6667, 0.5094], ["N", 0.3333, 0.1667, 0.5094], ["N", 0.5, 0.5, 0.5094], ["N", 0.6667, 0.8333, 0.5094], ["N", 0.5, 0.0, 0.5094], ["N", 0.6667, 0.3333, 0.5094], ["N", 0.8333, 0.6667, 0.5094], ["N", 0.8333, 0.1667, 0.5094], ["Ga", 0.0, 0.5, 0.4692], ["Ga", 0.1667, 0.8333, 0.4692], ["Ga", 0.0, 0.0, 0.4692], ["Ga", 0.1667, 0.3333, 0.4692], ["Ga", 0.3333, 0.6667, 0.4692], ["Ga", 0.3333, 0.1667, 0.4692], ["Ga", 0.5, 0.5, 0.4692], ["Ga", 0.6667, 0.8333, 0.4692], ["Ga", 0.5, 0.0, 0.4692], ["Ga", 0.6667, 0.3333, 0.4692], ["Ga", 0.8333, 0.6667, 0.4692], ["Ga", 0.8333, 0.1667, 0.4692], ["N", 0.1667, 0.6667, 0.4561], ["N", 0.3333, 1.0, 0.4561], ["N", 0.1667, 0.1667, 0.4561], ["N", 0.3333, 0.5, 0.4561], ["N", 0.5, 0.8333, 0.4561], ["N", 0.5, 0.3333, 0.4561], ["N", 0.6667, 0.6667, 0.4561], ["N", 0.8333, 1.0, 0.4561], ["N", 0.6667, 0.1667, 0.4561], ["N", 0.8333, 0.5, 0.4561], ["N", 0.0, 0.8333, 0.4561], ["N", 1.0, 0.3333, 0.4561], ["Ga", 0.1667, 0.6667, 0.4159], ["Ga", 0.3333, 1.0, 0.4159], ["Ga", 0.1667, 0.1667, 0.4159], ["Ga", 0.3333, 0.5, 0.4159], ["Ga", 0.5, 0.8333, 0.4159], ["Ga", 0.5, 0.3333, 0.4159], ["Ga", 0.6667, 0.6667, 0.4159], ["Ga", 0.8333, 1.0, 0.4159], ["Ga", 0.6667, 0.1667, 0.4159], ["Ga", 0.8333, 0.5, 0.4159], ["Ga", 0.0, 0.8333, 0.4159], ["Ga", 1.0, 0.3333, 0.4159], ["N", 0.0, 0.5, 0.4028], ["N", 0.1667, 0.8333, 0.4028], ["N", 0.0, 0.0, 0.4028], ["N", 0.1667, 0.3333, 0.4028], ["N", 0.3333, 0.6667, 0.4028], ["N", 0.3333, 0.1667, 0.4028], ["N", 0.5, 0.5, 0.4028], ["N", 0.6667, 0.8333, 0.4028], ["N", 0.5, 0.0, 0.4028], ["N", 0.6667, 0.3333, 0.4028], ["N", 0.8333, 0.6667, 0.4028], ["N", 0.8333, 0.1667, 0.4028], ["Ga", 0.0, 0.5, 0.3626], ["Ga", 0.1667, 0.8333, 0.3626], ["Ga", 0.0, 0.0, 0.3626], ["Ga", 0.1667, 0.3333, 0.3626], ["Ga", 0.3333, 0.6667, 0.3626], ["Ga", 0.3333, 0.1667, 0.3626], ["Ga", 0.5, 0.5, 0.3626], ["Ga", 0.6667, 0.8333, 0.3626], ["Ga", 0.5, 0.0, 0.3626], ["Ga", 0.6667, 0.3333, 0.3626], ["Ga", 0.8333, 0.6667, 0.3626], ["Ga", 0.8333, 0.1667, 0.3626], ["N", 0.1667, 0.6667, 0.3495], ["N", 0.3333, 1.0, 0.3495], ["N", 0.1667, 0.1667, 0.3495], ["N", 0.3333, 0.5, 0.3495], ["N", 0.5, 0.8333, 0.3495], ["N", 0.5, 0.3333, 0.3495], ["N", 0.6667, 0.6667, 0.3495], ["N", 0.8333, 1.0, 0.3495], ["N", 0.6667, 0.1667, 0.3495], ["N", 0.8333, 0.5, 0.3495], ["N", 0.0, 0.8333, 0.3495], ["N", 1.0, 0.3333, 0.3495], ["H", 0.3333, 1.0, 0.3285], ["H", 0.1667, 0.1667, 0.3285], ["H", 0.3333, 0.5, 0.3285], ["H", 0.5, 0.8333, 0.3285], ["H", 0.6667, 0.6667, 0.3285], ["H", 0.6667, 0.1667, 0.3285], ["H", 0.8333, 0.5, 0.3285], ["H", 0.0, 0.8333, 0.3285], ["H", 1.0, 0.3333, 0.3285], ["Ga", 0.0044, 0.5069, 0.0001], ["Ga", 0.1837, 0.8272, 0.9982], ["Ga", 0.9965, 0.0008, 0.0007], ["Ga", 0.1697, 0.3371, 0.0016], ["Ga", 0.3445, 0.6864, 0.9948], ["Ga", 0.334, 0.1716, 0.0011], ["Ga", 0.5063, 0.5068, 0.9974], ["Ga", 0.6578, 0.8317, 0.001], ["Ga", 0.5014, 0.0107, 0.0007], ["Ga", 0.6661, 0.3365, 0.0021], ["Ga", 0.838, 0.6693, 0.0057], ["Ga", 0.8345, 0.1671, 0.0075], ["N", 0.1721, 0.6645, 0.0142], ["N", 0.3295, 0.0031, 0.0132], ["N", 0.1646, 0.1651, 0.0138], ["N", 0.3394, 0.5107, 0.0101], ["N", 0.4993, 0.8448, 0.0141], ["N", 0.4983, 0.3371, 0.0142], ["N", 0.6715, 0.6706, 0.0132], ["N", 0.8268, 0.9966, 0.0149], ["N", 0.6699, 0.1716, 0.0143], ["N", 0.835, 0.5014, 0.0138], ["N", 0.0106, 0.835, 0.0104], ["N", 0.0007, 0.3373, 0.0131], ["Ga", 0.1687, 0.6671, 0.0533], ["Ga", 0.3322, 0.0, 0.0534], ["Ga", 0.1672, 0.1665, 0.0537], ["Ga", 0.3356, 0.5038, 0.0518], ["Ga", 0.4983, 0.8339, 0.0534], ["Ga", 0.4991, 0.3341, 0.0536], ["Ga", 0.6655, 0.6663, 0.0539], ["Ga", 0.8319, 0.9978, 0.0548], ["Ga", 0.665, 0.1663, 0.0546], ["Ga", 0.8339, 0.4991, 0.0542], ["Ga", 0.0037, 0.8347, 0.0532], ["Ga", 0.0019, 0.3359, 0.0541], ["N", 0.0, 0.5, 0.0664], ["N", 0.1667, 0.8333, 0.0664], ["N", 0.0, 0.0, 0.0664], ["N", 0.1667, 0.3333, 0.0664], ["N", 0.3333, 0.6667, 0.0664], ["N", 0.3333, 0.1667, 0.0664], ["N", 0.5, 0.5, 0.0664], ["N", 0.6667, 0.8333, 0.0664], ["N", 0.5, 0.0, 0.0664], ["N", 0.6667, 0.3333, 0.0664], ["N", 0.8333, 0.6667, 0.0664], ["N", 0.8333, 0.1667, 0.0664], ["Ga", 0.0, 0.5, 0.1066], ["Ga", 0.1667, 0.8333, 0.1066], ["Ga", 0.0, 0.0, 0.1066], ["Ga", 0.1667, 0.3333, 0.1066], ["Ga", 0.3333, 0.6667, 0.1066], ["Ga", 0.3333, 0.1667, 0.1066], ["Ga", 0.5, 0.5, 0.1066], ["Ga", 0.6667, 0.8333, 0.1066], ["Ga", 0.5, 0.0, 0.1066], ["Ga", 0.6667, 0.3333, 0.1066], ["Ga", 0.8333, 0.6667, 0.1066], ["Ga", 0.8333, 0.1667, 0.1066], ["N", 0.1667, 0.6667, 0.1197], ["N", 0.3333, 1.0, 0.1197], ["N", 0.1667, 0.1667, 0.1197], ["N", 0.3333, 0.5, 0.1197], ["N", 0.5, 0.8333, 0.1197], ["N", 0.5, 0.3333, 0.1197], ["N", 0.6667, 0.6667, 0.1197], ["N", 0.8333, 1.0, 0.1197], ["N", 0.6667, 0.1667, 0.1197], ["N", 0.8333, 0.5, 0.1197], ["N", 0.0, 0.8333, 0.1197], ["N", 1.0, 0.3333, 0.1197], ["Ga", 0.1667, 0.6667, 0.1599], ["Ga", 0.3333, 1.0, 0.1599], ["Ga", 0.1667, 0.1667, 0.1599], ["Ga", 0.3333, 0.5, 0.1599], ["Ga", 0.5, 0.8333, 0.1599], ["Ga", 0.5, 0.3333, 0.1599], ["Ga", 0.6667, 0.6667, 0.1599], ["Ga", 0.8333, 1.0, 0.1599], ["Ga", 0.6667, 0.1667, 0.1599], ["Ga", 0.8333, 0.5, 0.1599], ["Ga", 0.0, 0.8333, 0.1599], ["Ga", 1.0, 0.3333, 0.1599], ["N", 0.0, 0.5, 0.173], ["N", 0.1667, 0.8333, 0.173], ["N", 0.0, 0.0, 0.173], ["N", 0.1667, 0.3333, 0.173], ["N", 0.3333, 0.6667, 0.173], ["N", 0.3333, 0.1667, 0.173], ["N", 0.5, 0.5, 0.173], ["N", 0.6667, 0.8333, 0.173], ["N", 0.5, 0.0, 0.173], ["N", 0.6667, 0.3333, 0.173], ["N", 0.8333, 0.6667, 0.173], ["N", 0.8333, 0.1667, 0.173], ["Ga", 0.0, 0.5, 0.2132], ["Ga", 0.1667, 0.8333, 0.2132], ["Ga", 0.0, 0.0, 0.2132], ["Ga", 0.1667, 0.3333, 0.2132], ["Ga", 0.3333, 0.6667, 0.2132], ["Ga", 0.3333, 0.1667, 0.2132], ["Ga", 0.5, 0.5, 0.2132], ["Ga", 0.6667, 0.8333, 0.2132], ["Ga", 0.5, 0.0, 0.2132], ["Ga", 0.6667, 0.3333, 0.2132], ["Ga", 0.8333, 0.6667, 0.2132], ["Ga", 0.8333, 0.1667, 0.2132], ["N", 0.1667, 0.6667, 0.2263], ["N", 0.3333, 1.0, 0.2263], ["N", 0.1667, 0.1667, 0.2263], ["N", 0.3333, 0.5, 0.2263], ["N", 0.5, 0.8333, 0.2263], ["N", 0.5, 0.3333, 0.2263], ["N", 0.6667, 0.6667, 0.2263], ["N", 0.8333, 1.0, 0.2263], ["N", 0.6667, 0.1667, 0.2263], ["N", 0.8333, 0.5, 0.2263], ["N", 0.0, 0.8333, 0.2263], ["N", 1.0, 0.3333, 0.2263], ["H", 0.3333, 1.0, 0.2473], ["H", 0.1667, 0.1667, 0.2473], ["H", 0.3333, 0.5, 0.2473], ["H", 0.5, 0.8333, 0.2473], ["H", 0.6667, 0.6667, 0.2473], ["H", 0.6667, 0.1667, 0.2473], ["H", 0.8333, 0.5, 0.2473], ["H", 0.0, 0.8333, 0.2473], ["H", 1.0, 0.3333, 0.2473], ["O", 0.5451, 0.485, 0.9614], ["O", 0.3514, 0.2274, 0.9612], ["Si", 0.8015, 0.7384, 0.9095], ["O", 0.457, 0.2845, 0.668], ["O", 0.5533, 0.6375, 0.7749], ["O", 0.3688, 0.2425, 0.7448], ["Al", 0.0472, 0.07, 0.815], ["O", 0.7507, 0.1814, 0.8974], ["N", 0.2741, 0.4924, 0.8777], ["Al", 0.1937, 0.8254, 0.8925], ["O", 0.8526, 0.0311, 0.9194], ["O", 0.1542, 0.3055, 0.7002], ["Si", 0.5783, 0.1916, 0.6226], ["O", 0.6822, 0.9329, 0.8274], ["O", 0.8376, 0.8216, 0.8811], ["O", 0.9494, 0.9115, 0.8318], ["O", 0.4549, 0.861, 0.6508], ["Si", 0.9991, 0.5853, 0.854], ["O", 0.1193, 0.9267, 0.8729], ["O", 0.2099, 0.051, 0.6567], ["O", 0.9561, 0.3764, 0.6909], ["Si", 0.4093, 0.4946, 0.7944], ["O", 0.3037, 0.3747, 0.9234], ["N", 0.0801, 0.5532, 0.7549], ["Si", 0.038, 0.1794, 0.7193], ["Si", 0.6172, 0.6616, 0.7086], ["O", 0.0557, 0.0146, 0.6133], ["Si", 0.4272, 0.5373, 0.8584], ["O", 0.9962, 0.1978, 0.6502], ["Si", 0.2245, 0.6254, 0.7777], ["O", 0.099, 0.7103, 0.9188], ["O", 0.004, 0.242, 0.8778], ["N", 0.5068, 0.4599, 0.8719], ["O", 0.6852, 0.7518, 0.9266], ["O", 0.0125, 0.2686, 0.7427], ["Si", 0.9579, 0.3649, 0.7562], ["Si", 0.5573, 0.7639, 0.9378], ["N", 0.4174, 0.1781, 0.6163], ["Si", 0.6924, 0.6195, 0.7623], ["Si", 0.5284, 0.3383, 0.9507], ["O", 0.7895, 0.2874, 0.7479], ["O", 0.1055, 0.3932, 0.8325], ["Si", 0.244, 0.0482, 0.8489], ["O", 0.1143, 0.3643, 0.6083], ["O", 0.0017, 0.6157, 0.6051], ["O", 0.9809, 0.6065, 0.7079], ["O", 0.6239, 0.461, 0.7519], ["O", 0.2401, 0.6886, 0.8086], ["Si", 0.7768, 0.0854, 0.8134], ["Si", 0.5946, 0.4268, 0.6767], ["Si", 0.1249, 0.4261, 0.6887], ["O", 0.9592, 0.3371, 0.7881], ["N", 0.9728, 0.4426, 0.8741], ["O", 0.203, 0.5679, 0.7065], ["N", 0.1729, 0.7135, 0.8618], ["O", 0.9226, 0.1034, 0.8037], ["O", 0.5412, 0.7323, 0.9709], ["Si", 0.8891, 0.4775, 0.6862], ["Si", 0.9558, 0.3702, 0.8196], ["O", 0.9217, 0.9836, 0.9672], ["O", 0.7296, 0.01, 0.6586], ["O", 0.5639, 0.228, 0.7759], ["Si", 0.9505, 0.8314, 0.8583], ["N", 0.2864, 0.767, 0.9616], ["O", 0.0503, 0.7717, 0.7914], ["Si", 0.3219, 0.7675, 0.6305], ["Si", 0.4354, 0.6595, 0.7544], ["O", 0.0109, 0.5575, 0.9646], ["N", 0.6838, 0.774, 0.6193], ["O", 0.94, 0.8375, 0.9278], ["N", 0.6099, 0.0571, 0.6102], ["Si", 0.2882, 0.5063, 0.9126], ["O", 0.141, 0.2895, 0.966], ["O", 0.1845, 0.4555, 0.6581], ["O", 0.4708, 0.0405, 0.9654], ["N", 0.3513, 0.9587, 0.9134], ["O", 0.779, 0.6431, 0.7892], ["O", 0.7214, 0.4092, 0.6897], ["Si", 0.1826, 0.9236, 0.7922], ["Si", 0.4182, 0.923, 0.9416], ["Si", 0.5973, 0.0065, 0.6442], ["Si", 0.5735, 0.8609, 0.852], ["O", 0.6428, 0.3141, 0.9657], ["O", 0.7336, 0.7099, 0.7338], ["Si", 0.6462, 0.1569, 0.7618], ["O", 0.5317, 0.0296, 0.7415], ["O", 0.6889, 0.0884, 0.7867], ["O", 0.1889, 0.1482, 0.8383], ["Si", 0.7088, 0.0218, 0.9079], ["N", 0.2554, 0.9412, 0.8245], ["O", 0.9152, 0.5297, 0.6551], ["O", 0.4932, 0.6761, 0.7238], ["N", 0.8193, 0.2225, 0.837], ["N", 0.9061, 0.6692, 0.8506], ["Si", 0.8876, 0.0625, 0.6678], ["O", 0.4425, 0.3705, 0.7914], ["O", 0.2698, 0.2936, 0.6365], ["O", 0.531, 0.7038, 0.8591], ["N", 0.5286, 0.3049, 0.9165], ["O", 0.7431, 0.5702, 0.908], ["Si", 0.8637, 0.2597, 0.8717], ["O", 0.8991, 0.0907, 0.7006], ["Si", 0.957, 0.9901, 0.9351], ["O", 0.59, 0.1464, 0.6545], ["O", 0.3825, 0.1282, 0.8672], ["O", 0.2472, 0.8094, 0.7221], ["Si", 0.498, 0.3193, 0.7648], ["O", 0.5517, 0.4997, 0.7008], ["Si", 0.2748, 0.7988, 0.8342], ["O", 0.3891, 0.5109, 0.8259], ["Si", 0.1417, 0.3241, 0.6379], ["O", 0.4358, 0.8699, 0.8449], ["Al", 0.4315, 0.1326, 0.8999], ["O", 0.0095, 0.7891, 0.6417], ["O", 0.4247, 0.6484, 0.9215], ["Si", 0.6718, 0.6985, 0.6476], ["N", 0.3726, 0.7662, 0.7619], ["O", 0.1815, 0.6935, 0.6493], ["Al", 0.218, 0.0887, 0.7521], ["Si", 0.366, 0.9032, 0.7462], ["O", 0.9327, 0.9456, 0.6624], ["O", 0.1655, 0.5144, 0.9293], ["Si", 0.1078, 0.4022, 0.8658], ["O", 0.0884, 0.0791, 0.7316], ["Si", 0.2241, 0.2495, 0.9447], ["O", 0.1221, 0.1029, 0.93], ["O", 0.6516, 0.9404, 0.8797], ["N", 0.9526, 0.5173, 0.8215], ["N", 0.2825, 0.9691, 0.7639], ["Si", 0.3379, 0.1979, 0.6444], ["Si", 0.0305, 0.6565, 0.6372], ["Al", 0.9094, 0.6504, 0.8105], ["O", 0.6991, 0.3403, 0.6111], ["O", 0.3493, 0.6581, 0.6136], ["Si", 0.129, 0.6431, 0.7227], ["N", 0.3022, 0.5213, 0.7737], ["O", 0.6662, 0.7469, 0.6795], ["O", 0.1383, 0.0478, 0.7871], ["N", 0.5773, 0.9264, 0.9326], ["Si", 0.1361, 0.6347, 0.9423], ["Si", 0.5934, 0.4484, 0.8962], ["O", 0.2938, 0.863, 0.6087], ["O", 0.6498, 0.5426, 0.6512], ["Si", 0.0555, 0.952, 0.6429]]}, "structure_after_r2scan": {"lattice_angstrom": [[9.567, 5.524, 0.0], [-9.567, 5.524, 0.0], [0.0, 0.0, 48.728]], "sites_fractional": [["Ga", 0.0013, 0.5047, 0.5756], ["Ga", 0.1814, 0.8343, 0.5764], ["Ga", 0.0061, 0.001, 0.5768], ["Ga", 0.1603, 0.3337, 0.5758], ["Ga", 0.3369, 0.6654, 0.5767], ["Ga", 0.3412, 0.1661, 0.5791], ["Ga", 0.506, 0.5011, 0.5711], ["Ga", 0.667, 0.8221, 0.5831], ["Ga", 0.5039, 0.9952, 0.5766], ["Ga", 0.6715, 0.3344, 0.5737], ["Ga", 0.8513, 0.6619, 0.5756], ["Ga", 0.8263, 0.1627, 0.5714], ["N", 0.1712, 0.6634, 0.562], ["N", 0.3415, 0.0046, 0.562], ["N", 0.1732, 0.1709, 0.5643], ["N", 0.3356, 0.4977, 0.5633], ["N", 0.5077, 0.8288, 0.564], ["N", 0.5019, 0.3333, 0.5623], ["N", 0.6791, 0.6659, 0.564], ["N", 0.8324, 0.9948, 0.5653], ["N", 0.6656, 0.1663, 0.5601], ["N", 0.8344, 0.4959, 0.5603], ["N", 0.0098, 0.835, 0.5638], ["N", 0.9929, 0.3325, 0.5612], ["Ga", 0.1674, 0.6666, 0.5226], ["Ga", 0.335, 0.0013, 0.523], ["Ga", 0.1688, 0.1676, 0.5238], ["Ga", 0.3326, 0.5003, 0.5226], ["Ga", 0.5018, 0.8333, 0.5239], ["Ga", 0.4993, 0.3316, 0.5223], ["Ga", 0.6699, 0.6686, 0.5231], ["Ga", 0.8323, 0.9974, 0.5236], ["Ga", 0.6656, 0.1663, 0.5214], ["Ga", 0.8334, 0.4994, 0.5214], ["Ga", 0.0021, 0.8337, 0.5232], ["Ga", 0.9989, 0.3341, 0.5218], ["N", 0.0, 0.5, 0.5094], ["N", 0.1667, 0.8333, 0.5094], ["N", 0.0, 0.0, 0.5094], ["N", 0.1667, 0.3333, 0.5094], ["N", 0.3333, 0.6667, 0.5094], ["N", 0.3333, 0.1667, 0.5094], ["N", 0.5, 0.5, 0.5094], ["N", 0.6667, 0.8333, 0.5094], ["N", 0.5, 0.0, 0.5094], ["N", 0.6667, 0.3333, 0.5094], ["N", 0.8333, 0.6667, 0.5094], ["N", 0.8333, 0.1667, 0.5094], ["Ga", 0.0, 0.5, 0.4692], ["Ga", 0.1667, 0.8333, 0.4692], ["Ga", 0.0, 0.0, 0.4692], ["Ga", 0.1667, 0.3333, 0.4692], ["Ga", 0.3333, 0.6667, 0.4692], ["Ga", 0.3333, 0.1667, 0.4692], ["Ga", 0.5, 0.5, 0.4692], ["Ga", 0.6667, 0.8333, 0.4692], ["Ga", 0.5, 0.0, 0.4692], ["Ga", 0.6667, 0.3333, 0.4692], ["Ga", 0.8333, 0.6667, 0.4692], ["Ga", 0.8333, 0.1667, 0.4692], ["N", 0.1667, 0.6667, 0.4561], ["N", 0.3333, 1.0, 0.4561], ["N", 0.1667, 0.1667, 0.4561], ["N", 0.3333, 0.5, 0.4561], ["N", 0.5, 0.8333, 0.4561], ["N", 0.5, 0.3333, 0.4561], ["N", 0.6667, 0.6667, 0.4561], ["N", 0.8333, 1.0, 0.4561], ["N", 0.6667, 0.1667, 0.4561], ["N", 0.8333, 0.5, 0.4561], ["N", 0.0, 0.8333, 0.4561], ["N", 1.0, 0.3333, 0.4561], ["Ga", 0.1667, 0.6667, 0.4159], ["Ga", 0.3333, 1.0, 0.4159], ["Ga", 0.1667, 0.1667, 0.4159], ["Ga", 0.3333, 0.5, 0.4159], ["Ga", 0.5, 0.8333, 0.4159], ["Ga", 0.5, 0.3333, 0.4159], ["Ga", 0.6667, 0.6667, 0.4159], ["Ga", 0.8333, 1.0, 0.4159], ["Ga", 0.6667, 0.1667, 0.4159], ["Ga", 0.8333, 0.5, 0.4159], ["Ga", 0.0, 0.8333, 0.4159], ["Ga", 1.0, 0.3333, 0.4159], ["N", 0.0, 0.5, 0.4028], ["N", 0.1667, 0.8333, 0.4028], ["N", 0.0, 0.0, 0.4028], ["N", 0.1667, 0.3333, 0.4028], ["N", 0.3333, 0.6667, 0.4028], ["N", 0.3333, 0.1667, 0.4028], ["N", 0.5, 0.5, 0.4028], ["N", 0.6667, 0.8333, 0.4028], ["N", 0.5, 0.0, 0.4028], ["N", 0.6667, 0.3333, 0.4028], ["N", 0.8333, 0.6667, 0.4028], ["N", 0.8333, 0.1667, 0.4028], ["Ga", 0.0, 0.5, 0.3626], ["Ga", 0.1667, 0.8333, 0.3626], ["Ga", 0.0, 0.0, 0.3626], ["Ga", 0.1667, 0.3333, 0.3626], ["Ga", 0.3333, 0.6667, 0.3626], ["Ga", 0.3333, 0.1667, 0.3626], ["Ga", 0.5, 0.5, 0.3626], ["Ga", 0.6667, 0.8333, 0.3626], ["Ga", 0.5, 0.0, 0.3626], ["Ga", 0.6667, 0.3333, 0.3626], ["Ga", 0.8333, 0.6667, 0.3626], ["Ga", 0.8333, 0.1667, 0.3626], ["N", 0.1667, 0.6667, 0.3495], ["N", 0.3333, 1.0, 0.3495], ["N", 0.1667, 0.1667, 0.3495], ["N", 0.3333, 0.5, 0.3495], ["N", 0.5, 0.8333, 0.3495], ["N", 0.5, 0.3333, 0.3495], ["N", 0.6667, 0.6667, 0.3495], ["N", 0.8333, 1.0, 0.3495], ["N", 0.6667, 0.1667, 0.3495], ["N", 0.8333, 0.5, 0.3495], ["N", 0.0, 0.8333, 0.3495], ["N", 1.0, 0.3333, 0.3495], ["H", 0.3333, 1.0, 0.3285], ["H", 0.1667, 0.1667, 0.3285], ["H", 0.3333, 0.5, 0.3285], ["H", 0.5, 0.8333, 0.3285], ["H", 0.6667, 0.6667, 0.3285], ["H", 0.6667, 0.1667, 0.3285], ["H", 0.8333, 0.5, 0.3285], ["H", 0.0, 0.8333, 0.3285], ["H", 1.0, 0.3333, 0.3285], ["Ga", 0.9992, 0.5056, 0.0006], ["Ga", 0.1811, 0.8243, 0.9967], ["Ga", 0.9914, 0.9982, 0.0001], ["Ga", 0.1643, 0.3338, 0.0014], ["Ga", 0.3406, 0.6848, 0.9945], ["Ga", 0.3284, 0.1679, 0.0005], ["Ga", 0.5002, 0.5036, 0.9968], ["Ga", 0.6521, 0.8283, 0.0002], ["Ga", 0.4964, 0.0099, 0.9997], ["Ga", 0.661, 0.3349, 0.0008], ["Ga", 0.8351, 0.6677, 0.0043], ["Ga", 0.8312, 0.1657, 0.0064], ["N", 0.1685, 0.6628, 0.0144], ["N", 0.3253, 0.0006, 0.0133], ["N", 0.16, 0.1622, 0.0138], ["N", 0.3339, 0.507, 0.0102], ["N", 0.4961, 0.845, 0.0138], ["N", 0.4934, 0.3343, 0.0138], ["N", 0.6674, 0.6683, 0.0126], ["N", 0.8224, 0.9949, 0.0146], ["N", 0.6663, 0.1705, 0.0135], ["N", 0.8286, 0.4988, 0.0139], ["N", 0.0074, 0.8333, 0.0103], ["N", 0.9967, 0.3359, 0.0133], ["Ga", 0.1685, 0.6672, 0.0532], ["Ga", 0.3314, 0.9996, 0.053], ["Ga", 0.1667, 0.1659, 0.0535], ["Ga", 0.3346, 0.5031, 0.0515], ["Ga", 0.4979, 0.8343, 0.0531], ["Ga", 0.4984, 0.3337, 0.0532], ["Ga", 0.6653, 0.6661, 0.0533], ["Ga", 0.8315, 0.9978, 0.0543], ["Ga", 0.6645, 0.1663, 0.0539], ["Ga", 0.8328, 0.4989, 0.0539], ["Ga", 0.0037, 0.8343, 0.0525], ["Ga", 0.0012, 0.3354, 0.0539], ["N", 0.0, 0.5, 0.0664], ["N", 0.1667, 0.8333, 0.0664], ["N", 0.0, 0.0, 0.0664], ["N", 0.1667, 0.3333, 0.0664], ["N", 0.3333, 0.6667, 0.0664], ["N", 0.3333, 0.1667, 0.0664], ["N", 0.5, 0.5, 0.0664], ["N", 0.6667, 0.8333, 0.0664], ["N", 0.5, 0.0, 0.0664], ["N", 0.6667, 0.3333, 0.0664], ["N", 0.8333, 0.6667, 0.0664], ["N", 0.8333, 0.1667, 0.0664], ["Ga", 0.0, 0.5, 0.1066], ["Ga", 0.1667, 0.8333, 0.1066], ["Ga", 0.0, 0.0, 0.1066], ["Ga", 0.1667, 0.3333, 0.1066], ["Ga", 0.3333, 0.6667, 0.1066], ["Ga", 0.3333, 0.1667, 0.1066], ["Ga", 0.5, 0.5, 0.1066], ["Ga", 0.6667, 0.8333, 0.1066], ["Ga", 0.5, 0.0, 0.1066], ["Ga", 0.6667, 0.3333, 0.1066], ["Ga", 0.8333, 0.6667, 0.1066], ["Ga", 0.8333, 0.1667, 0.1066], ["N", 0.1667, 0.6667, 0.1197], ["N", 0.3333, 1.0, 0.1197], ["N", 0.1667, 0.1667, 0.1197], ["N", 0.3333, 0.5, 0.1197], ["N", 0.5, 0.8333, 0.1197], ["N", 0.5, 0.3333, 0.1197], ["N", 0.6667, 0.6667, 0.1197], ["N", 0.8333, 1.0, 0.1197], ["N", 0.6667, 0.1667, 0.1197], ["N", 0.8333, 0.5, 0.1197], ["N", 0.0, 0.8333, 0.1197], ["N", 1.0, 0.3333, 0.1197], ["Ga", 0.1667, 0.6667, 0.1599], ["Ga", 0.3333, 1.0, 0.1599], ["Ga", 0.1667, 0.1667, 0.1599], ["Ga", 0.3333, 0.5, 0.1599], ["Ga", 0.5, 0.8333, 0.1599], ["Ga", 0.5, 0.3333, 0.1599], ["Ga", 0.6667, 0.6667, 0.1599], ["Ga", 0.8333, 1.0, 0.1599], ["Ga", 0.6667, 0.1667, 0.1599], ["Ga", 0.8333, 0.5, 0.1599], ["Ga", 0.0, 0.8333, 0.1599], ["Ga", 1.0, 0.3333, 0.1599], ["N", 0.0, 0.5, 0.173], ["N", 0.1667, 0.8333, 0.173], ["N", 0.0, 0.0, 0.173], ["N", 0.1667, 0.3333, 0.173], ["N", 0.3333, 0.6667, 0.173], ["N", 0.3333, 0.1667, 0.173], ["N", 0.5, 0.5, 0.173], ["N", 0.6667, 0.8333, 0.173], ["N", 0.5, 0.0, 0.173], ["N", 0.6667, 0.3333, 0.173], ["N", 0.8333, 0.6667, 0.173], ["N", 0.8333, 0.1667, 0.173], ["Ga", 0.0, 0.5, 0.2132], ["Ga", 0.1667, 0.8333, 0.2132], ["Ga", 0.0, 0.0, 0.2132], ["Ga", 0.1667, 0.3333, 0.2132], ["Ga", 0.3333, 0.6667, 0.2132], ["Ga", 0.3333, 0.1667, 0.2132], ["Ga", 0.5, 0.5, 0.2132], ["Ga", 0.6667, 0.8333, 0.2132], ["Ga", 0.5, 0.0, 0.2132], ["Ga", 0.6667, 0.3333, 0.2132], ["Ga", 0.8333, 0.6667, 0.2132], ["Ga", 0.8333, 0.1667, 0.2132], ["N", 0.1667, 0.6667, 0.2263], ["N", 0.3333, 1.0, 0.2263], ["N", 0.1667, 0.1667, 0.2263], ["N", 0.3333, 0.5, 0.2263], ["N", 0.5, 0.8333, 0.2263], ["N", 0.5, 0.3333, 0.2263], ["N", 0.6667, 0.6667, 0.2263], ["N", 0.8333, 1.0, 0.2263], ["N", 0.6667, 0.1667, 0.2263], ["N", 0.8333, 0.5, 0.2263], ["N", 0.0, 0.8333, 0.2263], ["N", 1.0, 0.3333, 0.2263], ["H", 0.3333, 1.0, 0.2473], ["H", 0.1667, 0.1667, 0.2473], ["H", 0.3333, 0.5, 0.2473], ["H", 0.5, 0.8333, 0.2473], ["H", 0.6667, 0.6667, 0.2473], ["H", 0.6667, 0.1667, 0.2473], ["H", 0.8333, 0.5, 0.2473], ["H", 0.0, 0.8333, 0.2473], ["H", 1.0, 0.3333, 0.2473], ["O", 0.529, 0.4782, 0.9607], ["O", 0.3356, 0.2199, 0.9608], ["Si", 0.7754, 0.73, 0.9092], ["O", 0.4326, 0.2837, 0.6678], ["O", 0.5214, 0.6299, 0.7759], ["O", 0.332, 0.2323, 0.7467], ["Al", 0.0124, 0.0581, 0.8162], ["O", 0.7262, 0.1752, 0.8994], ["N", 0.2458, 0.4815, 0.8788], ["Al", 0.1668, 0.8166, 0.8928], ["O", 0.8303, 0.023, 0.9204], ["O", 0.1248, 0.299, 0.7005], ["Si", 0.5583, 0.1909, 0.6233], ["O", 0.6475, 0.9184, 0.828], ["O", 0.8051, 0.8144, 0.8811], ["O", 0.9173, 0.8982, 0.8323], ["O", 0.4283, 0.8598, 0.6516], ["Si", 0.9706, 0.5758, 0.8552], ["O", 0.089, 0.9163, 0.8736], ["O", 0.188, 0.0521, 0.6561], ["O", 0.93, 0.373, 0.6886], ["Si", 0.3773, 0.49, 0.7955], ["O", 0.2838, 0.3694, 0.9245], ["N", 0.0469, 0.5467, 0.7557], ["Si", 0.0073, 0.1759, 0.7201], ["Si", 0.5892, 0.6569, 0.7099], ["O", 0.0312, 0.0147, 0.6132], ["Si", 0.4003, 0.5308, 0.8594], ["O", 0.9724, 0.1958, 0.6491], ["Si", 0.192, 0.618, 0.7785], ["O", 0.0766, 0.702, 0.9195], ["O", 0.9757, 0.2311, 0.879], ["N", 0.481, 0.4495, 0.8709], ["O", 0.6625, 0.7419, 0.9278], ["O", 0.9777, 0.2676, 0.742], ["Si", 0.9238, 0.3595, 0.7577], ["Si", 0.5344, 0.7553, 0.938], ["N", 0.3995, 0.1808, 0.6163], ["Si", 0.6588, 0.6085, 0.7637], ["Si", 0.5133, 0.332, 0.9498], ["O", 0.7546, 0.2811, 0.7499], ["O", 0.0761, 0.3812, 0.8335], ["Si", 0.2122, 0.0377, 0.8494], ["O", 0.0987, 0.369, 0.608], ["O", 0.9711, 0.6159, 0.6041], ["O", 0.9541, 0.6016, 0.7076], ["O", 0.5846, 0.4504, 0.7527], ["O", 0.2102, 0.6814, 0.8094], ["Si", 0.7426, 0.0737, 0.815], ["Si", 0.5689, 0.425, 0.6774], ["Si", 0.0985, 0.4217, 0.6893], ["O", 0.9301, 0.3266, 0.7892], ["N", 0.9457, 0.4323, 0.875], ["O", 0.173, 0.5618, 0.7073], ["N", 0.1442, 0.7033, 0.8626], ["O", 0.8871, 0.0904, 0.8047], ["O", 0.5206, 0.7227, 0.9713], ["Si", 0.8635, 0.475, 0.6857], ["Si", 0.9258, 0.359, 0.8208], ["O", 0.9072, 0.968, 0.9672], ["O", 0.7062, 0.0057, 0.6578], ["O", 0.5287, 0.2204, 0.7781], ["Si", 0.9198, 0.8209, 0.859], ["N", 0.2685, 0.7647, 0.962], ["O", 0.0152, 0.7586, 0.7926], ["Si", 0.2983, 0.7664, 0.6308], ["Si", 0.4037, 0.6526, 0.7554], ["O", 0.9934, 0.5577, 0.9658], ["N", 0.6618, 0.7645, 0.6191], ["O", 0.9186, 0.8288, 0.9263], ["N", 0.5826, 0.0534, 0.6112], ["Si", 0.2637, 0.4982, 0.9134], ["O", 0.1201, 0.2737, 0.9666], ["O", 0.1652, 0.4528, 0.6589], ["O", 0.4545, 0.0377, 0.9651], ["N", 0.3273, 0.9502, 0.9135], ["O", 0.744, 0.627, 0.7905], ["O", 0.6958, 0.4059, 0.6894], ["Si", 0.1467, 0.9107, 0.7931], ["Si", 0.3984, 0.9187, 0.9414], ["Si", 0.5719, 0.0042, 0.6451], ["Si", 0.5434, 0.8518, 0.8535], ["O", 0.6308, 0.3111, 0.9646], ["O", 0.7042, 0.7007, 0.7351], ["Si", 0.6117, 0.15, 0.7639], ["O", 0.4983, 0.0243, 0.7431], ["O", 0.655, 0.081, 0.7886], ["O", 0.1553, 0.1365, 0.8391], ["Si", 0.6869, 0.0157, 0.9088], ["N", 0.2245, 0.9314, 0.8251], ["O", 0.8868, 0.531, 0.6546], ["O", 0.4643, 0.6706, 0.7248], ["N", 0.7885, 0.2117, 0.8386], ["N", 0.8763, 0.6585, 0.852], ["Si", 0.8644, 0.0626, 0.6677], ["O", 0.4081, 0.3642, 0.7932], ["O", 0.2473, 0.2923, 0.6348], ["O", 0.5022, 0.6971, 0.8625], ["N", 0.5068, 0.297, 0.9156], ["O", 0.7176, 0.5623, 0.9073], ["Si", 0.8361, 0.2504, 0.8731], ["O", 0.8718, 0.0897, 0.7002], ["Si", 0.9376, 0.981, 0.9346], ["O", 0.5687, 0.1463, 0.6552], ["O", 0.352, 0.1179, 0.8674], ["O", 0.2172, 0.8032, 0.7224], ["Si", 0.4611, 0.3098, 0.7667], ["O", 0.5233, 0.4959, 0.7012], ["Si", 0.2454, 0.7903, 0.8352], ["O", 0.3641, 0.5165, 0.8269], ["Si", 0.1203, 0.3243, 0.6381], ["O", 0.4062, 0.8617, 0.8464], ["Al", 0.4051, 0.1233, 0.8997], ["O", 0.9896, 0.7919, 0.6408], ["O", 0.4002, 0.6423, 0.9218], ["Si", 0.6476, 0.6968, 0.6487], ["N", 0.3391, 0.7578, 0.7622], ["O", 0.1532, 0.683, 0.648], ["Al", 0.1807, 0.0777, 0.7537], ["Si", 0.3326, 0.8957, 0.7472], ["O", 0.9098, 0.9457, 0.6621], ["O", 0.1436, 0.5063, 0.9312], ["Si", 0.0793, 0.3913, 0.8668], ["O", 0.0537, 0.0736, 0.7328], ["Si", 0.2062, 0.24, 0.9447], ["O", 0.1029, 0.0953, 0.9294], ["O", 0.6291, 0.9391, 0.8802], ["N", 0.9226, 0.5061, 0.8228], ["N", 0.2438, 0.9564, 0.7645], ["Si", 0.3162, 0.1986, 0.6441], ["Si", 0.0043, 0.6561, 0.637], ["Al", 0.8759, 0.6373, 0.8119], ["O", 0.682, 0.337, 0.6111], ["O", 0.3324, 0.6621, 0.6137], ["Si", 0.099, 0.6371, 0.7237], ["N", 0.2701, 0.514, 0.7743], ["O", 0.6399, 0.7433, 0.6806], ["O", 0.1008, 0.0341, 0.7881], ["N", 0.5554, 0.9179, 0.9331], ["Si", 0.1163, 0.6299, 0.943], ["Si", 0.5684, 0.4409, 0.8953], ["O", 0.2672, 0.8613, 0.6096], ["O", 0.6231, 0.5398, 0.6518], ["Si", 0.0333, 0.9536, 0.6428]]}, "definitions": "The barrier for holes is the channel's valence edge less the insulator's, and that for electrons is the insulator's conduction edge less the channel's. By our own rule, the glass's valence edge passes over one filled level for every 20 anions, which in oxides usually puts it 0.2 to 0.7 eV under the highest, and with nitrogen can put it further. Its conduction edge passes over up to as many empty levels that are spread over fewer than ten atoms.", "notes_on_the_results": {"why_null": "Most of this design's stacks have no gap, so charge can cross their interfaces and pin the line-up. The mean barriers are left null, as are those of each stack with no gap."}, "run_times": ["r²SCAN and HSE06 on the channel's crystal (4 atoms): 11 s on 16 vCPUs (Intel Xeon).", "melt, quench and vibrations of the glass with PET-MAD, 6 runs (119 atoms): 1,418 to 2,712 s each on 4 vCPUs (AMD EPYC, Intel Xeon).", "r²SCAN relaxation of the glass in the DFT code, 6 runs (119 atoms): 96 to 355 s each on 16 vCPUs (AMD EPYC, Intel Xeon).", "levels of the glass in the DFT code, once with HSE06 and twice with dielectric-dependent PBE0, 6 runs (119 atoms): 161 to 348 s each on 16 vCPUs (AMD EPYC, Intel Xeon).", "melt and quench of the insulator on the channel with PET-MAD, 10 runs (312 atoms): 857 to 2,342 s each on 16 vCPUs (AMD EPYC, Intel Xeon).", "r²SCAN relaxation of the stack in the DFT code, 10 runs (402 atoms): 394 to 1,782 s each on 16 vCPUs (AMD EPYC, Intel Xeon)."]}